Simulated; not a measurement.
{"formula": "LaBiO3", "space_group": "C2/c", "property": "spin–orbit splittings at the band edges", "method": {"name": "r²SCAN with spin–orbit coupling", "program": "dft", "known_error": "In our tests on 11 semiconductors with no atom heavier than tellurium, r²SCAN's split-off energies were typically 5% under the measured ones (in Carrier and Wei, arXiv:cond-mat/0403409), while its gaps are usually too narrow, and its spin splittings have had only one test against measurement (Sakano et al., arXiv:1205.3005)."}, "notes": ["The bands, and so the gap, were made self-consistent with spin–orbit coupling, with no atom moved.", "The crystal has an inversion, which with time reversal keeps every level twofold, so no band's spins are split.", "Coordinates of k are in the reciprocal axes of the conventional cell.", "The remaining notes are on the crystal's structure and ground state.", "With spin–orbit coupling a gap in r²SCAN is usually too narrow, so it needn't be nearer the real one than the gap without."], "caution": "The crystal's structure or ground state is in some doubt; see the notes after the results.", "values": {"r²SCAN_gap_without_the_coupling_eV": 3.56, "r²SCAN_gap_with_the_coupling_eV": 3.44, "valence_top_at": "zone-boundary point k = (0.5, 0.5, −0.5)", "conduction_bottom_at": "zone-boundary point k = (0.5, 0.5, −0.5)", "valence_spin_splitting_meV": 0, "valence_spin_splitting_coefficient_α_eV_Å": 0, "conduction_spin_splitting_meV": 0, "conduction_spin_splitting_coefficient_α_eV_Å": 0}, "structure": {"cell": {"a": 10.964, "b": 6.591, "c": 11.242, "beta": 108.61}, "sites": [["La", "4c", 0.25, 0.25, 0], ["La", "4e", 0, 0.2439, 0.25], ["Bi", "8f", 0.1347, 0.3526, 0.6375], ["O", "8f", 0.074, 0.3449, 0.0788], ["O", "8f", 0.1491, 0.4564, 0.8185], ["O", "8f", 0.1819, 0.0482, 0.3651]], "relaxed_in": "r²SCAN", "starting_structure": "a calculated one from the Alexandria database"}, "ground_state": {"method": "r²SCAN", "program": "dft", "energy_above_hull_meV_per_atom": 89, "magnetic_order": "none"}, "notes_on_the_results": {"notes": ["Without the coupling, neither edge is a threefold level that lies clear of the other bands, so no split-off energy is given.", "The remaining notes are on the crystal's structure and ground state.", "The crystal's relaxation began in space group Cc with 20 atoms in the primitive cell, and ended within 0.03 Å of the higher symmetry of space group C2/c.", "Another structure of this formula, one built by analogy with a form of LaAsO₃, in space group P2_1/m, lies 10 meV per atom below the crystal.", "Without spin–orbit coupling, a wide gap in r²SCAN of an oxide of Bi is typically within about 10% of the measured edge of absorption."]}, "run_times": {"this_property": ["r²SCAN+SOC single point with band energies (20 atoms, 30 k-points, with a search for the band edges over many further k-points): 62 s on 16 vCPUs (AMD EPYC)."]}}